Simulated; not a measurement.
{"formula": "GdFe3", "space_group": "R-3m", "property": "relaxed structure and formation energy", "method": {"name": "r²SCAN", "program": "dft", "known_error": "On magnetic metals in our tests, it missed measured formation enthalpies by 0.08 eV per atom and volumes by 2% on average. Its competing phases and elements may have used one too. Put on one zero, their energies agreed within 0.13 meV per atom in nine of ten, but about one magnetic run in fifty ended in another state."}, "notes": ["A learned potential took the relaxation's first steps, and DFT finished it. No distortion of lower symmetry was looked for, except any that an order of spins or orbitals brings, so the crystal may be unstable against one.", "The hull is built from a list of measured and predicted phases of these elements, in the same method. Most of those were relaxed by a learned potential and then loosely by DFT, which in a few left the potential's cell as it was.", "In our tests the cohesive energies of 22 transition metals missed by 0.4 eV per atom on average, and a compound carries its elements' errors in proportion.", "The states at the Fermi level are averaged over about 0.1 eV.", "A label such as Gd1 counts that element's sites, in the structure's order.", "r²SCAN puts the magnetic metals Cr, Fe and Co too low in energy beside many of their compounds, so one that has been made can seem unstable, most of all where that element is among its competing phases. In our tests, the formation energies of CoSb, Co₂P, Zr₂Co, HfCo₂, FeGe, FeSi and Cr₃Si lay about 0.1 to 0.2 eV per atom above measured ones, but those of Pt's alloys with Cr or Fe (CrPt₃, FePt, FePt₃ and Fe₃Pt) lay about as far below.", "r²SCAN can give a metal moments that are too large, or that the real one lacks, and can choose the wrong order."], "caution": "Some of these results are doubtful; see the notes after them.", "structure": {"cell": {"a": 5.21, "c": 24.441}, "sites": [["Gd", "3a", 0, 0, 0], ["Gd", "6c", 0, 0, 0.1421], ["Fe", "3b", 0, 0, 0.5], ["Fe", "6c", 0, 0, 0.3323], ["Fe", "18h", 0.1684, 0.8316, 0.2533]], "relaxed_in": "r²SCAN", "before_relaxation": {"source": "a measured one from the Crystallography Open Database", "space_group": "R-3m", "cell": {"a": 5.148, "c": 24.62}, "sites": [["Gd", "3a", 0, 0, 0], ["Gd", "6c", 0, 0, 0.142], ["Fe", "3b", 0, 0, 0.5], ["Fe", "6c", 0, 0, 0.334], ["Fe", "18h", 0.1537, 0.8463, 0.2513]]}}, "values": {"formation_energy_eV_per_atom": -0.006, "energy_above_hull_meV_per_atom": 0, "cohesive_energy_eV_per_atom": 4.51, "band_gap_eV": 0.0, "states_at_fermi_level_per_eV_per_atom": 0.69, "unenhanced_sommerfeld_coefficient_mJ_per_K2_per_mol_of_atoms": 1.63, "density_g_per_cm3": 8.45, "volume_Å3_per_atom": 15.96, "magnetic_order": "ferrimagnetic", "kind_of_order_is_decided_in_this_method": true, "net_moment_μB_per_formula_unit": 0.62, "dimensions_of_bonding": 3, "is_polar": false, "nearest_neighbours_Å": {"Fe–Fe": 2.46, "Gd–Fe": 3.01}, "neighbours": {"Gd1": "18 Fe (6 at 3.01 and 12 at 3.26 Å) and 2 Gd at 3.47 Å", "Gd2": "12 Fe (6 at 3.01, 3 at 3.07 and 3 at 3.11 Å) and 4 Gd (3 at 3.24 and 1 at 3.47 Å)", "Fe1": "6 Fe at 2.59 Å and 6 Gd at 3.07 Å [icosahedron]", "Fe2": "9 Fe (3 at 2.46, 3 at 2.48 and 3 at 3.01 Å) and 3 Gd at 3.01 Å", "Fe3": "7 Fe at 2.46 to 2.63 Å and 5 Gd (2 at 3.01, 1 at 3.11 and 2 at 3.26 Å) [icosahedron]"}, "lowest_mixture_of_other_formulas": [{"formula": "Fe", "share_of_atoms": 0.75}, {"formula": "Gd", "share_of_atoms": 0.25}], "energy_above_that_mixture_meV_per_atom": -6}, "measured": ["Measured at an unlisted temperature: a = 5.148 Å and c = 24.620 Å (Smith and Hansen, Acta Crystallographica 19, 1019, 1965; COD 2310315). The relaxed volume is 1.7% larger. In the measured cell, the relaxed fractional coordinates put every atom within 0.14 Å of its measured place.", "The measured enthalpy of formation is −0.0964 eV per atom, at 298 K, by solution calorimetry, taken here to be of the form with space group R-3m (quoted by Konar et al., Journal of Phase Equilibria and Diffusion, 2017).", "The measured magnetic order is ferrimagnetic, by magnetometry, on a polycrystal (Kądziołka-Gaweł and Bajorek, Hyperfine Interactions, 2014).", "The measured net moment is 1.61 μB per formula unit, at 2 K, by SQUID magnetometry, on a polycrystal (Kądziołka-Gaweł and Bajorek, Hyperfine Interactions, 2014).", "The measured Curie temperature is 721 K, by magnetometry, on a polycrystal (Kądziołka-Gaweł and Bajorek, Hyperfine Interactions, 2014).", "A measured enthalpy of formation is usually for about 298 K, and from the elements in their standard states. It includes zero-point motion and the heat that the compound and its elements take up from 0 K, which a calculated formation energy leaves out.", "A real order can be non-collinear, or repeat over a longer distance than any of the few arrangements that are calculated.", "A measured moment includes the orbital part, which a calculation without spin–orbit coupling leaves out.", "Measured: formation enthalpy -37.2 kJ/mol (at 298 K, by solution calorimetry).", "Measured: formation enthalpy -37.2 kJ/mol (298 K, solution calorimetry in molten Al).", "Measured: saturation moment per atom 0.468 μB.", "Measured: saturation moment per atom 0.4025 μB (2 K, SQUID magnetometry).", "Measured: volume 15.70 Å³/atom (diffraction)."], "notes_on_the_results": {"notes": ["The formation energy is relative to ferromagnetic hcp Gd and ferromagnetic bcc Fe.", "Learned potentials relaxed some other structures of this formula and put them higher, and DFT didn't calculate them, so one may still be lower. The nearest is in space group P6_3/mmc, and is estimated to lie about 30 meV per atom higher.", "The relaxed crystal is itself among the listed phases, and the Materials Project or the COD lists a sample in its space group."]}, "run_times": {"relaxation_and_ground_state": ["r²SCAN single point, 44 runs (12 atoms, spin-polarised): from 9 s (49 k-points) to 83 s (256 k-points, light settings) on 4 vCPUs, summing to 22 min.", "r²SCAN single point, 31 runs (12 atoms, spin-polarised): from 9 s to 1.9 min (both of those: 256 k-points, light settings) on 16 vCPUs, summing to 18 min.", "r²SCAN single point (12 atoms, 256 k-points, spin-polarised, light settings): 5 s on one H100 GPU.", "r²SCAN relaxation, 4 runs (12 atoms, spin-polarised): from 24 s to 44 s (both of those: 196 k-points, 6 steps) on 4 vCPUs (AMD EPYC), summing to 2.4 min.", "r²SCAN relaxation (12 atoms, 500 k-points, spin-polarised, 4 steps): 16 s on 16 vCPUs (AMD EPYC).", "r²SCAN single point (12 atoms, 256 k-points, spin-polarised, light settings): 10 min on 16 vCPUs (AMD EPYC).", "r²SCAN single point with band energies (12 atoms, 500 k-points, bands at 150 k-points, spin-polarised): 28 s on 16 vCPUs (AMD EPYC).", "Together these used 9.3 vCPU-hours and 5 s of an H100."]}}